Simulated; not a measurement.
{"formula": "Rb2YNp3O12", "space_group": "P-1", "property": "orbital make-up of the electronic states", "method": {"name": "r²SCAN+U (U = 1 eV on Np), with Löwdin's projections of the states", "program": "dft", "known_error": "We haven't tested it with a U on an f shell, and without a U another choice of orbitals often changes a share by 10 to 60% of itself, and typically moves a centre by 0.1 eV, or by 0.3 for an early metal's d and 0.7 for a metal's p."}, "notes": ["The DFT code projects the states on free atoms' orbitals, made orthogonal by Löwdin's method, and our own script averages over energy, so counts and shares are approximate.", "A shell's centre is the mean energy of the middle 80% of its filled states, over all its element's atoms, and its marks are the means around their 10% and 90% points. Its count includes its share of the bonds, so a formally empty shell has one too.", "What a shell has below the lowest energy that is counted, as in the 2s bands of N, O and F, is left out, so its count can be short.", "Energies are from the valence-band top, and states are counted down to −12 eV, or −17 for Rb 4p. A shell may have gaps between its marks, so its centre is a mean and needn't be a level. Weight in a distant band can pull a mark far out, and the centre too.", "The U lowers the filled states of the shell that it acts on and raises the empty ones, so these figures depend on its size.", "In reality the 5f states of Np are much changed by spin–orbit coupling and by correlation, which are left out, so their figures are only a rough guide.", "The shares of the highest filled and the lowest empty state are means over any states that are degenerate with them. Those within 0.3 eV can differ, since a flatter band nearby can outweigh that state.", "The rest of the states lies in shells that aren't named, such as most elements' outer s, or in no orbital, as between the atoms. Most metals' empty p shells aren't projected on, so their neighbours' counts and shares take in part of that weight.", "The d shells of Y and Np are wide enough to take in part of the neighbours' states, so their weight in the filled states can be too high.", "These states are calculated without spin–orbit coupling, which would split Rb 4p.", "The remaining notes are on the crystal's structure and ground state.", "The ground state's moments on neptunium are the spins alone, without the orbital moments that spin–orbit coupling brings. The real moments on neptunium, and their order, may be quite different, or they may vanish.", "With spin–orbit coupling a gap in r²SCAN+U is usually too narrow, so it needn't be nearer the real one than the gap without.", "r²SCAN+U can choose the wrong magnetic order, or give one to a crystal that really has none.", "With a U, an order of the f orbitals can distort a crystal far more than it really does."], "caution": "The crystal's structure or ground state is in some doubt; see the notes after the results.", "structure": {"cell": {"a": 7.692, "b": 7.767, "c": 7.786, "alpha": 61.62, "beta": 62.35, "gamma": 61.89}, "sites": [["Rb", "2i", 0.4746, 0.344, 0.336], ["Y", "1a", 0, 0, 0], ["Np", "1b", 0, 0, 0.5], ["Np", "1c", 0, 0.5, 0], ["Np", "1d", 0.5, 0, 0], ["O", "2i", 0.07, 0.7073, 0.6654], ["O", "2i", 0.0797, 0.6635, 0.0565], ["O", "2i", 0.0837, 0.0507, 0.6642], ["O", "2i", 0.3011, 0.3253, 0.9243], ["O", "2i", 0.3169, 0.9341, 0.3035], ["O", "2i", 0.3392, 0.9253, 0.9321]], "relaxed_in": "r²SCAN+U (U = 1 eV on Np)", "starting_structure": "a calculated one from the Alexandria database"}, "values": {"filled_shells": {"Rb 4p": {"electrons_per_atom": 6.0, "centre_eV": -9.59, "lower_mark_eV": -9.6, "upper_mark_eV": -9.5}, "Y 4d": {"electrons_per_atom": 1.1, "centre_eV": -2.86, "lower_mark_eV": -4.0, "upper_mark_eV": -1.1}, "Np 6d": {"electrons_per_atom": 1.7, "centre_eV": -3.24, "lower_mark_eV": -4.0, "upper_mark_eV": -2.0}, "Np 5f": {"electrons_per_atom": 3.5, "centre_eV": -1.59, "lower_mark_eV": -3.0, "upper_mark_eV": -0.1}, "O 2p": {"electrons_per_atom": 4.5, "centre_eV": -2.14, "lower_mark_eV": -3.7, "upper_mark_eV": -0.5}}, "shares_within_0.3_eV_of_the_valence_band_top_percent": {"O 2p": 48, "Np 5f": 47, "the rest": 5}, "shares_within_0.3_eV_of_the_conduction_band_bottom_percent": {"Np 5f": 99}, "shares_of_the_highest_filled_state_percent": {"O 2p": 63, "Np 5f": 28, "the rest": 9}, "shares_of_the_lowest_empty_state_percent": {"Np 5f": 99}}, "ground_state": {"method": "r²SCAN+U", "program": "dft", "energy_above_hull_meV_per_atom": 62, "magnetic_order": "ferrimagnetic"}, "notes_on_the_results": {"notes": ["The highest energy at which Rb 4p holds most of the states is −9.52 eV, and the next band begins 5.05 eV above that.", "The remaining notes are on the crystal's structure and ground state.", "The crystal's relaxation moved far from the starting structure.", "The crystal's relaxation began in space group R-3m with 18 atoms in the primitive cell, and didn't keep that symmetry.", "Its opposed Np moments are equal, as in an antiferromagnet, and it counts as ferrimagnetic only because no symmetry relates their sites.", "The electrons with a U may settle in several states, and this is the lowest that a search found in this cell."]}, "run_times": {"this_property": ["r²SCAN+U single point with density of states (18 atoms, 4×4×4 k-mesh, 9×9×9 k-mesh for the density of states, spin-polarised): 3.8 min on 16 vCPUs (Intel Xeon)."]}}